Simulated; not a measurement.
{"formula": "CaLuCuTe3", "space_group": "P2_1/m", "property": "orbital make-up of the electronic states", "method": {"name": "r²SCAN+rVV10, with Löwdin's projections of the states", "program": "our DFT code", "known_error": "In our tests on 61 crystals, our DFT code and VASP agreed within 0.05 eV on a centre and 1 point on a share nine times in ten, but another choice of orbitals often changes a share by 10 to 60% of itself, and typically moves a centre by 0.1 eV, or by 0.3 for an early metal's d and 0.7 for a metal's p."}, "notes": ["Our DFT code projects the states on free atoms' orbitals, made orthogonal by Löwdin's method, and our own script averages over energy, so counts and shares are approximate.", "A shell's centre is the mean energy of the middle 80% of its filled states, over all its element's atoms, and its marks are the means around their 10% and 90% points. Its count includes its share of the bonds, so a formally empty shell has one too.", "Energies are from the valence-band top, and states are counted down to −12 eV, or −17 for Lu 5d, Te 5s and Te 5p. A shell may have gaps between its marks, so its centre is a mean and needn't be a level. Weight in a distant band can pull a mark far out, and the centre too.", "The shares of the highest filled and the lowest empty state are means over any states that are degenerate with them. Those within 0.3 eV can differ, since a flatter band nearby can outweigh that state.", "The rest of the states lies in shells that aren't named, such as most elements' outer s, or in no orbital, as between the atoms. Most metals' empty p shells aren't projected on, so their neighbours' counts and shares take in part of that weight.", "The empty d shell of Ca is projected on for the shares, and not for the counts.", "The d shells of Ca and Lu are wide enough to take in part of the neighbours' states, so their weight in the filled states can be too high.", "r²SCAN puts Lu's filled 4f levels too high, so their centre is too shallow.", "These states are calculated without spin–orbit coupling, which would split Lu 4f and Te 5p.", "The remaining notes are on the crystal's structure and ground state.", "r²SCAN+rVV10 puts Cu's and Ag's filled d levels too high, so such a compound's gap is typically 0.6 to 1.1 eV too narrow, and can close.", "With spin–orbit coupling a gap in r²SCAN+rVV10 is usually too narrow, so it needn't be nearer the real one than the gap without."], "structure": {"cell": {"a": 8.414, "b": 4.185, "c": 9.838, "beta": 102.91}, "sites": [["Ca", "2e", 0.198, 0.25, 0.275], ["Lu", "2e", 0.6774, 0.25, 0.167], ["Cu", "2e", 0.0719, 0.25, 0.5781], ["Te", "2e", 0.0783, 0.25, 0.8505], ["Te", "2e", 0.5819, 0.25, 0.8473], ["Te", "2e", 0.751, 0.25, 0.4755]], "relaxed_in": "r²SCAN+rVV10", "starting_structure": "a calculated one from the Open Quantum Materials Database"}, "values": {"filled_shells": {"Lu 5d": {"electrons_per_atom": 2.0, "centre_eV": null, "lower_mark_eV": null, "upper_mark_eV": -1.4}, "Lu 4f": {"electrons_per_atom": 14.0, "centre_eV": -5.51, "lower_mark_eV": -5.5, "upper_mark_eV": -5.5}, "Cu 3d": {"electrons_per_atom": 9.8, "centre_eV": -2.44, "lower_mark_eV": -3.6, "upper_mark_eV": -1.2}, "Te 5s": {"electrons_per_atom": 1.8, "centre_eV": -11.31, "lower_mark_eV": -11.9, "upper_mark_eV": -9.3}, "Te 5p": {"electrons_per_atom": 4.8, "centre_eV": -2.87, "lower_mark_eV": -4.7, "upper_mark_eV": -1.1}}, "shares_within_0.3_eV_of_the_valence_band_top_percent": {"Te 5p": 61, "Cu 3d": 29, "Ca 3d": 5, "Lu 5d": 4, "the rest": 2}, "shares_within_0.3_eV_of_the_conduction_band_bottom_percent": {"Lu 5d": 61, "Ca 3d": 22, "Te 5p": 8, "Cu 3d": 1, "the rest": 7}, "shares_of_the_highest_filled_state_percent": {"Te 5p": 67, "Cu 3d": 26, "Ca 3d": 3, "Lu 5d": 2, "the rest": 1}, "shares_of_the_lowest_empty_state_percent": {"Lu 5d": 61, "Ca 3d": 25, "Te 5p": 6, "Cu 3d": 1, "the rest": 8}}, "ground_state": {"method": "r²SCAN+rVV10", "program": "our DFT code", "energy_above_hull_meV_per_atom": 14, "magnetic_order": "none"}, "notes_on_the_results": {"notes": ["Part of Lu 5d lies far down, among the s bands, which pull its lower mark down to −11.0 eV, and can pull its centre too, which comes out at −3.74 eV, so neither is given as a value."]}, "run_times": {"this_property": ["Our DFT code, r²SCAN+rVV10 single point with density of states, 2 runs (12 atoms, 84 k-points, 546-point k-mesh for the density of states): 69 to 89 s each on 16 vCPUs (Intel Xeon).", "Of these, the runs added for the analysis of the shells (methods run: r²SCAN+rVV10) used 24 vCPU-minutes.", "Of these, the runs added for the analysis of the band edges (methods run: r²SCAN+rVV10) used 18 vCPU-minutes.", "A calculation may also rest on runs that weren't added for it."]}}